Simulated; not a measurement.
{"formula": "Mg2RhPd9", "space_group": "P4/mmm", "property": "magnetic ground state among collinear orders", "method": {"name": "r²SCAN", "program": "dft", "known_error": "On metals with no moment on V to Ni or in an f shell in our tests, it told rightly whether a magnet has a net moment or is an antiferromagnet in 4 of 7, gave moments to 7 of 18 that have no magnetic order, and made weak magnets' moments several times too large. Its competing phases and elements may have used any of our builds. Put on one zero, their energies agreed within 0.13 meV per atom in nine of ten, but about one magnetic run in fifty ended in another state."}, "notes": ["The moments are spins alone, and a site's is that within a sphere whose radius is about 0.4 of its atom's shortest bond.", "A label such as Pd1 counts that element's sites, in the structure's order.", "r²SCAN can give a metal moments that are too large, or that the real one lacks, and can choose the wrong order."], "caution": "Some of these results are doubtful; see the notes after them.", "structure": {"cell": {"a": 3.903, "c": 11.817}, "sites": [["Mg", "2g", 0, 0, 0.334], ["Rh", "1a", 0, 0, 0], ["Pd", "1c", 0.5, 0.5, 0], ["Pd", "2e", 0, 0.5, 0.5], ["Pd", "2h", 0.5, 0.5, 0.3318], ["Pd", "4i", 0, 0.5, 0.164]], "relaxed_in": "r²SCAN", "starting_structure": "a calculated one from the Alexandria database"}, "values": {"magnetic_order": "antiferromagnetic", "kind_of_order_is_decided_in_this_method": false, "net_moment_μB_per_formula_unit": 0.0, "site_moments_μB": {"Rh": [1.04, -1.04], "Pd1": [0.29, -0.29], "Pd3": [0.09, -0.09], "Pd4": [0.25, -0.25]}, "list_of_orders": [{"order": "the ground state's order (spins opposed in none of the Rh–Rh pairs at 3.91 Å and all at 11.80 Å)", "energy_meV_per_magnetic_atom": -7.1}, {"order": "parallel spins", "energy_meV_per_magnetic_atom": 0}, {"order": "spins opposed in 1/4 of the Rh–Rh pairs at 3.91 Å and none at 11.80 Å", "energy_meV_per_magnetic_atom": 54}, {"order": "spins opposed in half of the Rh–Rh pairs at 3.91 Å and all at 11.80 Å (0.7 μB on Rh)", "energy_meV_per_magnetic_atom": 94}, {"order": "spins opposed in all of the Rh–Rh pairs at 3.91 Å and none at 11.80 Å (0.6 μB on Rh)", "energy_meV_per_magnetic_atom": 102}]}, "ground_state": {"method": "r²SCAN", "program": "dft", "energy_above_hull_meV_per_atom": 38}, "notes_on_the_results": {"notes": ["By their coarse meshes of k-points, the list's energies can be several meV off.", "The magnetic order is undecided, since the lowest states are too close to rank with confidence. One of them has a net moment of 2.6 μB per formula unit, and the values are for another. Spins are parallel out to 11.71 Å, and opposed in all of the Rh–Rh pairs at 11.82 Å and in none at 12.34 Å. The spins form alternating (001) layers, 11.8 Å apart.", "This is the lowest state found from nine collinear starts. The list's distances and energies, per Rh, are from rougher runs with fewer k-points, on the structure relaxed from parallel spins. With the two compared states relaxed and with the full k-points, this state lies 2.9 meV per Rh below parallel spins. The list leaves out further states, from +94 up.", "The ground state leaves out spin–orbit coupling, which is strong on Rh, and can change or remove the moments, and with them the order and any gap."]}}